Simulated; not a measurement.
{"formula": "ZnIn2CrF6", "space_group": "I4/mmm", "property": "phonon spectrum", "method": {"name": "harmonic phonons by finite displacements in r²SCAN+U", "program": "Our DFT code for the forces and phonopy 4.13 for the interpolation, with our own scripts for the force constants and sums", "known_error": "In our tests of r²SCAN, 11 of 136 crystals with a measured structure had an imaginary mode, and in 7 crystals whose lowest mode was at 20i to 73i cm⁻¹, VASP's lay within 9 cm⁻¹ of it."}, "notes": ["The force constants are from frozen waves at 4 distinct wavevectors, on a superlattice that is at least 11 Å across.", "The LO–TO splitting is from Born charges and ε∞ found by perturbation theory in our DFT code with PBEsol+U, on the crystal as relaxed in PBEsol+U, with a U of 2.8 eV on Cr, so the longitudinal modes and the highest frequency are less sure than the rest.", "The optical frequencies at Γ are without the shift of the longitudinal modes.", "The zone's boundary is listed only where a wave doubles the cell.", "The dispersion's lines are in the reciprocal axes of the conventional cell, and run from Γ up to the wave that doubles the primitive cell. A point with * is interpolated, which is least sure for the lowest branches, and can make a real mode imaginary. At ζ = 0 the longitudinal modes have their shift for that direction.", "A negative frequency is an imaginary one.", "Wavevectors q are in the reciprocal axes of the conventional cell.", "The remaining notes are on the crystal's structure and ground state.", "In our tests on five chlorides and bromides, the gap in r²SCAN with a U was up to 1.5 eV too narrow. We have tested no fluoride, whose gap may be several eV too narrow.", "r²SCAN+U can choose the wrong magnetic order, or give one to a crystal that really has none."], "caution": "Some of these results are doubtful; see the notes after them.", "values": {"has_imaginary_modes": true, "most_imaginary_frequency_cm-1": -57, "most_imaginary_at": "q = (0, 0, 1)", "highest_frequency_cm-1": 523, "optical_frequencies_at_gamma_cm-1": [-42, -42, -28, -28, 32, 36, 44, 61, 61, 113, 113, 127, 127, 144, 158, 163, 168, 168, 178, 244, 244, 274, 348, 373, 462, 462, 503], "highest_longitudinal_frequency_at_gamma_cm-1": 504, "frequencies_at_zone_boundary_cm-1": {"q = (0, 0, 1)": [-57, -57, -39, -39, 37, 38, 63, 63, 63, 63, 91, 103, 104, 104, 130, 143, 153, 153, 177, 177, 242, 247, 247, 266, 339, 347, 378, 462, 462, 499], "q = (1/2, 0, 1/2)": [-40, -27, 33, 34, 55, 58, 67, 71, 74, 78, 98, 108, 116, 140, 143, 150, 154, 165, 173, 174, 199, 205, 237, 238, 304, 376, 389, 437, 474, 521], "q = (1/2, 1/2, 0)": [-5, 15, 30, 41, 44, 64, 72, 88, 88, 94, 97, 103, 128, 143, 157, 158, 158, 167, 169, 184, 196, 225, 241, 276, 278, 371, 442, 461, 466, 466]}, "dispersion_cm-1": {"(ζ, 0, 0)": {"ζ = 0": [-42, -28, -28, 0, 0, 0, 32, 36, 44, 61, 61, 91, 113, 113, 127, 143, 144, 158, 163, 168, 178, 242, 244, 247, 274, 348, 373, 462, 503, 504], "ζ = 1/2*": [-33, -32, 30, 35, 51, 57, 64, 69, 78, 82, 96, 111, 112, 140, 146, 147, 155, 168, 172, 174, 205, 210, 215, 246, 313, 373, 389, 437, 471, 522], "ζ = 1": [-57, -57, -39, -39, 37, 38, 63, 63, 63, 63, 91, 103, 104, 104, 130, 143, 153, 153, 177, 177, 242, 247, 247, 266, 339, 347, 378, 462, 462, 499]}, "(ζ, ζ, 0)": {"ζ = 0": [-42, -28, -28, 0, 0, 0, 32, 36, 44, 61, 61, 91, 113, 113, 127, 143, 144, 158, 163, 168, 178, 242, 244, 247, 274, 348, 373, 462, 503, 504], "ζ = 1/4*": [-28, -24, 30, 33, 43, 49, 49, 58, 74, 88, 97, 102, 131, 141, 141, 147, 161, 162, 173, 173, 174, 196, 242, 249, 287, 372, 390, 462, 468, 512], "ζ = 1/2": [-5, 15, 30, 41, 44, 64, 72, 88, 88, 94, 97, 103, 128, 143, 157, 158, 158, 167, 169, 184, 196, 225, 241, 276, 278, 371, 442, 461, 466, 466]}, "(0, 0, ζ)": {"ζ = 0": [-42, -42, -28, -28, 0, 0, 0, 36, 44, 61, 61, 104, 113, 113, 127, 127, 144, 163, 168, 168, 178, 241, 244, 244, 274, 348, 410, 462, 462, 503], "ζ = 1/2*": [-52, -52, -38, -38, 37, 42, 45, 45, 61, 66, 66, 106, 109, 109, 139, 139, 144, 151, 173, 173, 212, 245, 245, 251, 298, 348, 402, 462, 462, 501], "ζ = 1": [-57, -57, -39, -39, 37, 38, 63, 63, 63, 63, 91, 103, 104, 104, 130, 143, 153, 153, 177, 177, 242, 247, 247, 266, 339, 347, 378, 462, 462, 499]}}, "density_of_states": {"bin_width_cm-1": 40, "percent_of_modes": [8, 17, 13, 14, 12, 7, 5, 3, 1, 5, 1, 6, 3, 0], "percent_imaginary": 5.8}, "mean_frequency_cm-1": null, "zero_point_energy_meV_per_atom": null, "vibrational_entropy_J_per_K_mol_atoms": null, "isochoric_heat_capacity_J_per_K_mol_atoms": null}, "structure": {"cell": {"a": 5.75, "c": 8.913}, "sites": [["Zn", "2a", 0, 0, 0], ["In", "4d", 0, 0.5, 0.25], ["Cr", "2b", 0, 0, 0.5], ["F", "4e", 0, 0, 0.222], ["F", "8h", 0.2554, 0.2554, 0]], "relaxed_in": "r²SCAN+U (U = 1 eV on Cr)", "starting_structure": "a calculated one from the Alexandria database"}, "ground_state": {"method": "r²SCAN+U", "program": "our DFT code", "energy_above_hull_meV_per_atom": 99, "magnetic_order": "ferromagnetic", "kind_of_order_is_decided_in_this_method": false}, "notes_on_the_results": {"notes": ["There are imaginary modes at 4 of the 4 wavevectors that were calculated. The lowest calculated mode is 57i cm⁻¹ at the zone-boundary point q = (0, 0, 1). It has 61% of its kinetic energy on F and 29% on In, and moves the atoms mostly perpendicular to c. F moves furthest. So the crystal would distort at 0 K, unless zero-point motion prevents it. Heat can make such a structure stable, which harmonic phonons can't show.", "The sums over the modes don't count as values, since they need every mode to be real. With every imaginary mode, which is 5.8% of all, taken as a real one of the same size, the sums over the zone give a mean frequency of 177 cm⁻¹, a zero-point energy of 32.9 meV per atom, and at 298 K an entropy of 38.8 and a heat capacity of 22.9 J/(K·mol of atoms). The lowest gap in the spectrum runs from 339 to 347 cm⁻¹.", "The forces are those of its calculated ferromagnetic order at 0 K.", "The remaining notes are on the crystal's structure and ground state.", "The magnetic order is undecided, since the lowest states are too close to rank with confidence.", "The gap depends on the order: in r²SCAN+U and on the same k-points, another state, with opposed spins and no net moment, has a gap that is 0.15 eV wider."]}, "run_times": {"this_property": ["Our DFT code, r²SCAN+U single point (10 atoms, 6×6×6 k-mesh, spin-polarised): 26 s on 4 vCPUs (AMD EPYC).", "Our DFT code, r²SCAN+U single point, 29 runs (spin-polarised): from 17 s (10 atoms, 6×6×6 k-mesh) to 50 s (20 atoms, 108 k-points) on 16 vCPUs, summing to 16 min.", "Our DFT code, PBEsol+U single point, 4 runs (10 atoms, 75 k-points, spin-polarised): from 6 s (light settings) to 10 s on 4 vCPUs (AMD EPYC), summing to 29 s.", "Our DFT code, PBEsol+U search for the lowest filling of the orbitals, 2 runs (10 atoms, 16 k-points, spin-polarised, light settings): 3 to 4 s each on 4 vCPUs (AMD EPYC).", "Our DFT code, PBEsol+U relaxation (10 atoms, 75 k-points, spin-polarised, 7 steps): 14 s on 4 vCPUs (AMD EPYC).", "Our DFT code, PBEsol+U relaxation (10 atoms, 245 k-points, spin-polarised, 2 steps): 7 s on 16 vCPUs (AMD EPYC).", "Our DFT code, PBEsol+U single point with band energies, 2 runs (10 atoms, 245 k-points, spin-polarised): 12 s (bands at 20 k-points) and 17 s (bands at 61 k-points) on 4 vCPUs (AMD EPYC).", "Our DFT code, PBEsol+U DFPT permittivity and Born charges with their ground state (10 atoms, 5×5×5 k-mesh, further k-points of its own for the field's response, spin-polarised): 21 s on 16 vCPUs (AMD EPYC).", "phonopy, phonon spectrum and thermal properties from given force constants (10 atoms): 3 s on 4 vCPUs (AMD EPYC).", "phonopy, phonon density of states from given force constants (10 atoms): 3 s on 4 vCPUs (AMD EPYC).", "phonopy, phonon dispersion from given force constants (10 atoms): 2 s on 4 vCPUs (AMD EPYC).", "Together these used 4.5 vCPU-hours."]}}